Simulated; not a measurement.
{"formula": "CaBi2Ta2O9", "space_group": "Cmc2_1", "property": "point defect", "of": {"defect": "Mn on Ta's site"}, "method": {"name": "HSE06 supercell at one k-point, with the atoms held where r²SCAN left them after a search in PBEsol, and corrected for its size", "program": "VASP 6.6.1, with our DFT code for the band gap and the permittivities, and pydefect 0.10.1 for the correction", "known_error": "Twelve levels of V to Ni in five semiconductors, none an oxide or halide, lay 0.2 eV too near the valence band on average and up to 0.75."}, "notes": ["Charges from +2 to −4 were calculated, in a supercell of 112 atoms whose images lie 11.0 Å apart. There, at one mean-value k-point, away from Γ, VASP relaxed 40 defect structures with PBEsol, and then, with r²SCAN, the best at each charge that the defect held. A relaxation stops, often at its first step in the second functional, once it is predicted to gain under 4 meV more in the first or 8 meV in the second, and that gain is counted. One that runs out of steps may have up to 50 meV left. The size correction (after Kumagai and Oba) uses a static permittivity of 55 to 68 by axis.", "The remaining notes are on the crystal's structure and ground state.", "With spin–orbit coupling a gap in r²SCAN is usually too narrow, so it needn't be nearer the real one than the gap without."], "caution": "Some of these results are doubtful; see the notes after them.", "structure": {"cell": {"a": 25.101, "b": 5.435, "c": 5.491}, "sites": [["Ca", "4a", 0, 0.2447, 0], ["Bi", "8b", 0.1989, 0.2213, 0.0418], ["Ta", "8b", 0.0815, 0.2525, 0.4659], ["O", "4a", 0, 0.3274, 0.4297], ["O", "8b", 0.0615, 0.0371, 0.7342], ["O", "8b", 0.0858, 0.4483, 0.1515], ["O", "8b", 0.1543, 0.1722, 0.4522], ["O", "8b", 0.251, 0.484, 0.2635]], "relaxed_in": "r²SCAN", "starting_structure": "a measured one from the Crystallography Open Database"}, "values": {"stable_charges": null, "transition_levels": null}, "ground_state": {"method": "r²SCAN", "program": "our DFT code", "energy_above_hull_meV_per_atom": 0, "magnetic_order": "none"}, "notes_on_the_results": {"notes": ["VASP then ran HSE06 on seven of the defect's structures and on the perfect cell, with the atoms held. Those are the states that were stable in r²SCAN or might become so, with any other spin that lay lowest in PBEsol but that neither of the two could hold, and the hybrid hasn't tested any other charge. The valence-band top is the perfect cell's highest level, moved by r²SCAN's step from its k-point to the true top, and the gap of 4.3 eV is HSE06's by our DFT code. These values leave out spin–orbit coupling, which narrows the ground state's gap by 0.15 eV.", "Its levels in HSE06 aren't settled, since not every run finished soundly.", "Counting from the valence-band top, the study from r²SCAN's energies, in the same gap, has (+2/+1) at 0.29 eV; (+1/0) at 0.66 eV; (0/−1) at 0.86 eV; (−1/−2) at 2.60 eV; (−2/−3) at 3.16 eV. Not all of that study's levels are settled.", "These further numbers aren't settled. A state at a charge of −4 isn't counted, since a carrier is held only weakly or loosely, and a distortion that wasn't calculated might trap it. If it is counted, then by HSE06's own states, at +2, 0, −1, −2, −3 and −4, (0/−1) lies 0.53 eV above the valence-band top, (−1/−2) lies 2.00 eV above the valence-band top, (−2/−3) lies 1.44 eV below the conduction-band bottom and the uncounted state at a charge of −4 misses being stable by 0.02 eV. The energy of so spread an electron depends on the cell. At its one k-point, the perfect crystal's lowest empty level lies 0.22 eV above the conduction-band bottom, and the electron gains up to 0.09 eV by exchange with itself.", "The remaining notes are on the crystal's structure and ground state.", "Learned potentials relaxed some other structures of this formula and put them higher, and DFT didn't calculate them, so one may still be lower.", "Without spin–orbit coupling, a wide gap in r²SCAN of an oxide of Bi is typically within about 10% of the measured edge of absorption."]}, "run_times": {"this_property": ["Our DFT code, r²SCAN single point (28 atoms, 36 k-points): 22 s on 4 vCPUs (AMD EPYC).", "Our DFT code, HSE06 single point with band energies (28 atoms, 20 k-points, bands at 2 k-points): 2.3 min on 16 vCPUs (AMD EPYC).", "Our DFT code, r²SCAN single point with band energies (28 atoms, 72 k-points, bands at 4 k-points): 21 s on 16 vCPUs (AMD EPYC).", "Our DFT code, r²SCAN DFPT Γ-point phonons, permittivity and Born charges with their ground state (28 atoms, 36 k-points, further k-points of its own for the field's response): 5.5 min on 4 vCPUs (Intel Xeon 6975P-C).", "Our DFT code, r²SCAN DFPT Γ-point phonons with their ground state (28 atoms, 100 k-points): 2.7 min on 16 vCPUs (AMD EPYC).", "pydefect, finite-size charge corrections, 45 runs: 2 to 4 s each on 4 vCPUs, summing to 2.0 min.", "Its runs, timed or not, include those on the perfect crystal, and the semilocal search for the defect's structures."]}}